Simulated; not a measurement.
{"formula": "Ba2MgO3", "space_group": "C2/c", "property": "surface energy and band edges", "of": {"face": "(0 0 1)", "termination": "O, with Ba at 0.48 Å beneath it as cut"}, "method": {"name": "r²SCAN on a slab, with HSE06 for the band edges that are marked so", "program": "dft", "known_error": "In our tests on ten faces, ionisation energies were on average 0.4 eV off in HSE06 and 0.8 in r²SCAN, and up to 1.1 and 1.7 too low (MgO), and seven faces' affinities 0.3 and 0.4 eV off on average, and up to 0.9 and 1.2; the surface energy is untested."}, "notes": ["The band edges are the crystal's own, and leave out the face's states in the gap.", "The cut breaks 17.8 Ba–O (2.67 to 2.73 Å) bonds per nm², for the two new faces together.", "The slab is bare and stoichiometric. A learned potential (PET-OMat) chose its cut and starting positions, from which r²SCAN relaxed it, with its middle held. A reconstruction may have been missed.", "The remaining notes are on the crystal's structure and ground state.", "The gap in r²SCAN is typically 20 to 30% too narrow, by our tests."], "caution": "Some of these results are doubtful; see the notes after them.", "structure": {"cell": {"a": 5.905, "b": 11.415, "c": 12.616, "beta": 93}, "sites": [["Ba", "8f", 0.2358, 0.2054, 0.3496], ["Ba", "8f", 0.2417, 0.1064, 0.9247], ["Mg", "8f", 0.2342, 0.4992, 0.8342], ["O", "4e", 0, 0.002, 0.25], ["O", "4e", 0, 0.413, 0.25], ["O", "8f", 0.1758, 0.3319, 0.8677], ["O", "8f", 0.2214, 0.0973, 0.5368]], "relaxed_in": "r²SCAN", "starting_structure": "a calculated one from the Materials Project", "slab": {"atoms": 48, "thickness_A": 25.2, "surface_cell": {"a": 5.9, "b": 6.43, "gamma": 62.6}}}, "values": {"surface_energy_J_per_m2": 0.79, "ionisation_energy_eV": 4.68, "electron_affinity_eV": 0.56, "ionisation_energy_hse06_eV": 5.33, "electron_affinity_hse06_eV": 0.25, "gap_at_face_eV": 3.25, "filled_surface_states_above_valence_top_eV": 0.39, "empty_surface_states_below_conduction_bottom_eV": 0.48, "tensile_surface_stress_averaged_over_directions_N_per_m": 0.6, "outer_atoms_move_out_from_slab_middle_A": {"O": -0.21}}, "ground_state": {"method": "r²SCAN", "program": "dft", "energy_above_hull_meV_per_atom": 31, "magnetic_order": "none"}, "notes_on_the_results": {"notes": ["The lowest of the face's empty states lies only 1.04 eV under the vacuum level, and so may reach well outside the face."]}, "run_times": {"this_property": ["The learned potential PET-OMat, first guess at the structure, which DFT may not use (24 atoms): 10 s on 4 vCPUs (Intel Xeon).", "The learned potential PET-OMat, screening and relaxations of candidate slabs, 3 runs (at most 128 atoms): from 68 s (1 face) to 12 min (18 faces) on 16 vCPUs (AMD EPYC), summing to 16 min.", "r²SCAN relaxation in a fixed cell, 2 runs (cell with vacuum, 5 steps): 18 s (24 atoms, 9 k-points) and 58 s (48 atoms, 6 k-points) on 4 vCPUs (Intel Xeon 6975P-C).", "r²SCAN relaxation in a fixed cell (96 atoms, 4 k-points, cell with vacuum, 5 steps): 1.9 min on 16 vCPUs (Intel Xeon).", "r²SCAN single point, 6 runs: from 20 s (24 atoms, 32 k-points) to 3.3 min (96 atoms, 4 k-points, cell with vacuum) on 4 vCPUs (Intel Xeon), summing to 6.7 min.", "r²SCAN relaxation in a fixed cell, 3 runs (cell with vacuum, 6 steps): from 26 s (48 atoms, 9 k-points) to 2.1 min (144 atoms, 4 k-points) on 16 vCPUs (AMD EPYC), summing to 3.1 min.", "r²SCAN single point, 4 runs (cell with vacuum): from 19 s (48 atoms, 16 k-points) to 67 s (144 atoms, 4 k-points) on 16 vCPUs (AMD EPYC), summing to 2.4 min.", "r²SCAN single point, 2 runs (cell with vacuum): 17 s (24 atoms, 6 k-points) and 25 s (48 atoms, 3 k-points) on 4 vCPUs (AMD EPYC).", "r²SCAN single point with band energies, 3 runs (cell with vacuum): from 47 s (48 atoms, 16 k-points, bands at 29 k-points) to 3.8 min (144 atoms, 4 k-points, bands at 12 k-points) on 16 vCPUs (AMD EPYC), summing to 5.7 min.", "r²SCAN single point with band energies, 2 runs (24 atoms, bands at 1 k-point): 12 s (20 k-points) and 16 s (24 k-points) on 4 vCPUs (AMD EPYC).", "HSE06 single point with band energies (24 atoms, 20 k-points, bands at 3 k-points): 21 s on 16 vCPUs (AMD EPYC).", "HSE06 single point, 3 runs (cell with vacuum): from 24 s (24 atoms, 6 k-points) to 2.6 min (96 atoms, 2 k-points) on 16 vCPUs (AMD EPYC), summing to 3.7 min.", "Together these used 9.4 vCPU-hours.", "These runs were for 3 cuts of its faces together."]}}